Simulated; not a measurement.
{"formula": "Sc2Pd5Sn", "space_group": "Pbam", "property": "optical response and colour of a metal", "method": {"name": "r²SCAN", "program": "dft", "known_error": "In our tests on 21 metals, its reflectance near 633 nm missed the measured one by 4 percentage points in the median, but by 19 to 28 in copper, TiN and AuAl₂, and in an earlier test by 38 in VN."}, "notes": ["The spectrum is that of independent particles, without local fields or spin–orbit coupling. The free electrons' damping isn't calculated, but taken as 0.1 eV. The transitions between bands are smeared by 0.1 eV, and their lifetimes, which would smooth peaks and dips, are left out.", "A reflectance is a flat surface's at normal incidence, and the colour is that of its mirror reflection in daylight. They and ε are means over polarisations. The film is free-standing and has that mean ε, and the sunlight is AM1.5G. The sphere is far smaller than the wavelength, and a value for a range is a mean over photon energy.", "The lowest plasmon is taken as the first energy at which ε₁ rises through zero with an ε₂ under 2, or under 5 if that zero is sharp. The strongest peak of energy loss can lie far higher. Over 8 eV ε₁ often grazes zero, so the plasmon can be many eV wide, and another zero could have counted. Its energy hasn't been tested against measurement."], "values": {"unscreened_plasma_energy_of_free_electrons_eV": 3.01, "least_unscreened_plasma_energy_over_polarisations_eV": 2.7, "polarisation_of_plasmon_and_onset": "along c", "lowest_plasmon_eV": 10.92, "interband_onset_eV": null, "reflectance_percent": {"450 nm": 52, "550 nm": 52, "633 nm": 52, "650 nm": 52}, "permittivity_at_633_nm": {"ε1": 4.8, "ε2": 22}, "interband_ε2": {"0.5 eV": 73, "0.75 eV": 33, "1 eV": 19, "1.25 eV": 22, "1.5 eV": 22, "2 eV": 21, "3 eV": 16, "5 eV": 7.6}, "colour_CIELAB": {"L*": 77, "a*": 0, "b*": -1, "C*": 1}, "sunlight_absorbed_by_an_opaque_piece_percent": 45, "daylight_through_a_10_nm_film_percent": 21, "width_of_hyperbolic_range_eV": 0.0, "absorption_of_a_small_sphere_in_water_um2_per_um3": {"400 to 700 nm": 13, "700 to 1350 nm": 5.6}, "mean_interband_ε2_from_800_to_2500_nm": 29}, "structure": {"cell": {"a": 5.678, "b": 11.184, "c": 4.204}, "sites": [["Sc", "4g", 0.1835, 0.1414, 0], ["Pd", "2b", 0, 0, 0.5], ["Pd", "4g", 0.1995, 0.3851, 0], ["Pd", "4h", 0.0664, 0.7503, 0.5], ["Sn", "2d", 0, 0.5, 0.5]], "relaxed_in": "r²SCAN", "starting_structure": "a calculated one from the Alexandria database"}, "ground_state": {"method": "r²SCAN", "program": "dft", "energy_above_hull_meV_per_atom": 47, "magnetic_order": "none"}, "notes_on_the_results": {"notes": ["The free electrons' plasma energy is 3.01 eV (2.7 along a, 2.8 along b and 3.5 along c). The plasmon is given for light polarised along c, where the crystal conducts best. That polarisation's ε₁ first rises through zero at 1.53 eV, but with an ε₂ of 18 that is too damped to count as a plasmon. The lowest zero that is sharp, or has little loss, is the plasmon at 10.92 eV.", "For light polarised along c, the ε₂ of the transitions between bands is already over 1 at 0.3 eV, the lowest energy that is looked at, so no onset is given. A clear window, in which it stays under 1 just above the plasmon, is looked for only where the plasmon lies under 5 eV.", "At 633 nm, depending on the polarisation, it reflects 52% along a, 54% along b and 51% along c, a contrast of 3 points.", "The absorption of a small sphere of it in water has no strong, clear peak between 0.5 and 5 eV, but rises to 70 μm² per μm³ by 5 eV. The sphere's plasmon needs ε₁ near −3.5 and a small ε₂.", "From 2.49 eV to 3.19 eV, ε₁ is negative for one polarisation and positive for another, and that is the widest of several such stretches. But to count as hyperbolic it has to be larger in size than ε₂ in both, and no such range is 0.05 eV wide. Within that stretch it comes nearest at 2.68 eV, where ε is −0.77 + 20i along a, −2.7 + 19i along b and 2.6 + 17i along c."]}, "run_times": {"this_property": ["r²SCAN single point with independent-particle optics (16 atoms, 240 k-points, 120-point k-mesh for the optics, 278 bands, k·p interpolation between the k-points): 45 s on 16 vCPUs (AMD EPYC)."]}}